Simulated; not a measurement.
{"formula": "Y2Pd3Ga9", "space_group": "C2/c", "property": "plasma frequency and Fermi velocity", "method": {"name": "r²SCAN", "program": "The DFT code and BoltzTraP2 26.3.1", "known_error": "In our tests on 28 metals, its plasma frequencies missed the measured ones by 13% in the median and were mostly too high, most of all in the magnets Fe and FeSn, at 1.7 and 2.6 times the measured."}, "notes": ["BoltzTraP2 interpolated the bands from 2414 irreducible k-points. The sums over the Fermi surface are at 300 K, without spin–orbit coupling. The plasma frequency is Drude's, unscreened. All electrons are taken to have one mean free path λ, which isn't calculated. Correlations that make electrons heavier are left out."], "values": {"plasma_frequency_eV": 2.73, "rms_fermi_velocity_1e5_m_per_s": 3.46, "resistivity_times_mean_free_path_1e-16_ohm_m2": 24.9, "lowest_plasma_frequency_eV": 2.66, "highest_plasma_frequency_eV": 2.82, "resistivity_times_mean_free_path_along_best_axis_1e-16_ohm_m2": 24.2, "resistivity_times_mean_free_path_along_worst_axis_1e-16_ohm_m2": 26.3}, "structure": {"cell": {"a": 13.178, "b": 7.607, "c": 10.508, "beta": 114.52}, "sites": [["Y", "8f", 0.167, 0.0838, 0.2514], ["Pd", "4c", 0.25, 0.25, 0], ["Pd", "8f", 0.086, 0.2465, 0.5016], ["Ga", "4e", 0, 0.3773, 0.25], ["Ga", "8f", 0.0581, 0.0846, 0.9246], ["Ga", "8f", 0.1021, 0.3143, 0.7493], ["Ga", "8f", 0.1067, 0.4156, 0.0719], ["Ga", "8f", 0.2232, 0.4184, 0.4223]], "relaxed_in": "r²SCAN", "starting_structure": "a calculated one from the Alexandria database"}, "ground_state": {"method": "r²SCAN", "program": "dft", "energy_above_hull_meV_per_atom": 21, "magnetic_order": "none"}, "notes_on_the_results": {"notes": ["The plasma frequency is 2.82 eV at 10° from the normal to the ab plane, 2.69 along b and 2.66 at 10° from a, with a root mean square of 2.73. On their own k-mesh, these sums have 0.41 states per eV and atom at the Fermi level.", "The resistivity times λ is 24.2 × 10⁻¹⁶ Ω m² along b, 24.4 at 4° from c and 26.3 at 4° from the normal to the bc plane, with a harmonic mean of 24.9."]}, "run_times": {"this_property": ["r²SCAN single point with band energies, 12 runs (28 atoms, 100 k-points): from 30 s (bands at 141 k-points) to 6.3 min (bands at 804 k-points) on 16 vCPUs, summing to 21 min.", "BoltzTraP2, band interpolation and Boltzmann transport, 5 runs (28 atoms): from 3 s (9 bands, 46 irreducible k-points) to 30 s (10 bands, 2,414 irreducible k-points) on 4 vCPUs (Intel Xeon), summing to 48 s.", "Together these used 5.6 vCPU-hours."]}}